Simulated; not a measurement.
{"material": "amorphous P₀.₇La₀.₃O₂.₂ on 4H-SiC", "family": "amorphous insulators on GaN and silicon carbide", "design": {"channel": "4H-SiC", "host": "P", "guest": "La", "share": 0.3, "nitrogen": 0}, "what": "one cell of amorphous P₀.₇La₀.₃O₂.₂", "formula": "La10O75P24", "method": "Quenched from the melt with the learned potential PET-MAD, which also gave the vibrations, and relaxed with its cell in r²SCAN (our DFT code). The gap with vibrations is from one snapshot, so its difference from the gap at rest is noisy. A gap is at Γ. It passes over one filled level for every 20 anions, and up to as many empty ones that are spread over fewer than ten atoms. The optical permittivity is from r²SCAN in VASP.", "check_against_measurements": {"summary": "Barriers for holes were compared with 18 photoemission values from three groups, mostly of simple oxides on GaN. A change of insulator within one group's values was 0.63 eV off, against 1.03 eV for predicting no change, but among the metal oxides alone it was hardly better than predicting no change. Barriers for electrons failed the same check (1.6 eV off, no better than no change), and oxynitrides, the interface's own dipole and the other properties are unchecked.", "properties": {"barrier for holes": {"bar": "missed, with an error in a change of 0.63 eV, where 0.5 was allowed and predicting no change gives 1.03", "least_change_taken_as_resolved": "0.65 eV"}}, "failed": {"barrier for electrons": "an error in a change of 1.63 eV, against a bar of 0.50 and 1.60 for predicting no change"}}, "known_limit": "Against 12 measured cases on GaN and SiC, ten of this method's conduction edges were within about 0.8 eV, as often high as low. MgO's was about 3 eV too low, and that of an oxide of Al and Ti 1.5 eV too high. So a change in the barrier for electrons between insulators was no better than predicting none.", "caveats": ["By our own rule, a cell is partly crystallised if its cations' strongest Bragg peak is over half a perfect crystal's. Glassy ones have 0.15 to 0.4 of it, and some lie between.", "The hybrid's gaps of these glasses can miss those of real films by about 2 eV either way. Silica's is 9.9 eV against a measured 8.9 (Afanas'ev and Stesmans, 2000), and MgO's barriers on GaN are 2.3 eV for holes and 0.1 for electrons, against a measured 1.2 and 2.8 (Supardan and colleagues, 2019)."], "quench_ps": 13.8, "partly_crystallised": false, "density_g_cm3": 3.384, "optical_permittivity_zz": 2.614, "gap_ev": {"r2scan": 5.185, "hse06": 6.954, "dielectric_dependent_pbe0": 9.072, "dielectric_dependent_pbe0_with_vibrations": 8.669}, "cations": {"La": {"anions_around": 7.4, "median_bond_angstrom": 2.531}, "P": {"anions_around": 4.0, "median_bond_angstrom": 1.528}}, "largest_force_left_ev_angstrom": 0.043, "structure_from_learned_potential": {"lattice_angstrom": [[11.855, 0.0, 0.0], [0.0, 11.855, 0.0], [0.0, 0.0, 11.855]], "sites_fractional": [["P", 0.6592, 0.0888, 0.7033], ["La", 0.4042, 0.4882, 0.6575], ["P", 0.9719, 0.1138, 0.414], ["O", 0.3678, 0.4561, 0.8571], ["P", 0.8833, 0.3087, 0.988], ["O", 0.4755, 0.3094, 0.7579], ["La", 0.5434, 0.9388, 0.9515], ["O", 0.3988, 0.2655, 0.957], ["O", 0.8614, 0.7978, 0.1002], ["O", 0.0396, 0.1415, 0.5177], ["O", 0.2296, 0.4419, 0.3302], ["P", 0.2328, 0.1199, 0.0997], ["O", 0.2065, 0.0279, 0.1887], ["O", 0.3652, 0.9309, 0.3006], ["O", 0.6017, 0.4799, 0.37], ["O", 0.3145, 0.5634, 0.4836], ["O", 0.1826, 0.0293, 0.7803], ["O", 0.0021, 0.7512, 0.3257], ["La", 0.064, 0.3532, 0.2298], ["P", 0.8697, 0.662, 0.5457], ["La", 0.7417, 0.9363, 0.4453], ["P", 0.5891, 0.3824, 0.4525], ["O", 0.6056, 0.4147, 0.575], ["O", 0.3644, 0.1181, 0.0983], ["O", 0.5534, 0.1289, 0.0213], ["O", 0.4399, 0.5083, 0.0769], ["O", 0.6485, 0.7954, 0.1465], ["La", 0.1406, 0.9831, 0.5897], ["P", 0.8197, 0.2986, 0.4265], ["O", 0.182, 0.7722, 0.5815], ["O", 0.8779, 0.3486, 0.327], ["O", 0.816, 0.1963, 0.0201], ["O", 0.5279, 0.9348, 0.4978], ["O", 0.3705, 0.819, 0.0392], ["O", 0.2021, 0.477, 0.6842], ["O", 0.518, 0.7115, 0.5762], ["O", 0.9436, 0.9867, 0.4101], ["O", 0.1656, 0.4906, 0.0941], ["P", 0.9978, 0.6276, 0.3459], ["O", 0.7526, 0.6409, 0.8851], ["P", 0.4618, 0.2044, 0.0605], ["P", 0.4449, 0.3573, 0.8697], ["O", 0.8244, 0.3803, 0.9027], ["O", 0.147, 0.5016, 0.8859], ["O", 0.9848, 0.552, 0.2451], ["O", 0.7446, 0.6421, 0.2502], ["P", 0.4894, 0.7507, 0.6931], ["P", 0.7614, 0.8742, 0.1284], ["O", 0.8527, 0.3466, 0.5381], ["O", 0.5569, 0.4004, 0.9349], ["O", 0.6572, 0.5048, 0.0825], ["O", 0.4737, 0.8838, 0.6987], ["P", 0.4658, 0.9812, 0.5987], ["O", 0.5965, 0.7479, 0.7818], ["O", 0.0232, 0.6254, 0.004], ["O", 0.7253, 0.0195, 0.6182], ["O", 0.9879, 0.2342, 0.9466], ["O", 0.9919, 0.4781, 0.7406], ["O", 0.2987, 0.133, 0.3515], ["O", 0.3963, 0.684, 0.745], ["O", 0.1076, 0.5893, 0.4157], ["O", 0.1843, 0.2325, 0.1195], ["P", 0.6373, 0.6305, 0.8367], ["O", 0.1637, 0.816, 0.1161], ["O", 0.2062, 0.8683, 0.9155], ["P", 0.2347, 0.5606, 0.3821], ["P", 0.1372, 0.5698, 0.0006], ["P", 0.5499, 0.5077, 0.0174], ["O", 0.2825, 0.6458, 0.2989], ["O", 0.9184, 0.3815, 0.0877], ["O", 0.5262, 0.0855, 0.6492], ["O", 0.8997, 0.5965, 0.4307], ["O", 0.79, 0.9337, 0.2391], ["O", 0.5223, 0.6561, 0.2476], ["La", 0.017, 0.9194, 0.2168], ["P", 0.0842, 0.7438, 0.6578], ["P", 0.2434, 0.9929, 0.8831], ["O", 0.8967, 0.0514, 0.8678], ["O", 0.8446, 0.1647, 0.427], ["O", 0.6863, 0.2909, 0.4169], ["O", 0.0307, 0.8498, 0.7006], ["O", 0.7992, 0.5873, 0.6157], ["O", 0.4829, 0.2851, 0.1537], ["O", 0.1722, 0.9566, 0.3795], ["O", 0.7221, 0.9487, 0.0341], ["O", 0.549, 0.6179, 0.9384], ["O", 0.9939, 0.6703, 0.5924], ["P", 0.6389, 0.7103, 0.2555], ["La", 0.4351, 0.4485, 0.2639], ["La", 0.4234, 0.7688, 0.3936], ["P", 0.1083, 0.5196, 0.758], ["O", 0.611, 0.5381, 0.7545], ["O", 0.64, 0.0272, 0.8132], ["O", 0.3683, 0.0073, 0.8841], ["O", 0.2321, 0.6662, 0.9837], ["O", 0.1154, 0.6579, 0.7545], ["O", 0.6279, 0.7903, 0.357], ["P", 0.248, 0.7934, 0.0249], ["La", 0.8436, 0.5897, 0.0768], ["O", 0.1924, 0.0696, 0.985], ["O", 0.4743, 0.3296, 0.4316], ["La", 0.7716, 0.4046, 0.7057], ["O", 0.9705, 0.055, 0.0739], ["P", 0.2712, 0.0162, 0.3206], ["P", 0.9191, 0.1115, 0.9723], ["O", 0.8252, 0.777, 0.5203], ["O", 0.0203, 0.1551, 0.3032], ["O", 0.695, 0.2095, 0.7101], ["O", 0.3427, 0.9985, 0.5807]]}, "structure_after_r2scan": {"lattice_angstrom": [[11.47, -0.556, 0.366], [-0.556, 11.687, 0.206], [0.366, 0.206, 12.244]], "sites_fractional": [["P", 0.6987, 0.0732, 0.691], ["La", 0.4129, 0.4929, 0.6296], ["P", 0.9707, 0.1252, 0.4245], ["O", 0.389, 0.3895, 0.8025], ["P", 0.8623, 0.2976, 0.9832], ["O", 0.5788, 0.2953, 0.7806], ["La", 0.5395, 0.9314, 0.9294], ["O", 0.4272, 0.2439, 0.9448], ["O", 0.8467, 0.7898, 0.1038], ["O", 0.9993, 0.1136, 0.5428], ["O", 0.2246, 0.4532, 0.2881], ["P", 0.2495, 0.1268, 0.12], ["O", 0.207, 0.0454, 0.2218], ["O", 0.3652, 0.9549, 0.3224], ["O", 0.5917, 0.4232, 0.3452], ["O", 0.3065, 0.5503, 0.4503], ["O", 0.1666, 0.0666, 0.8192], ["O", 0.0111, 0.7492, 0.3126], ["La", 0.0407, 0.3533, 0.2103], ["P", 0.8822, 0.6746, 0.5383], ["La", 0.7391, 0.9318, 0.4344], ["P", 0.5807, 0.3712, 0.4603], ["O", 0.6234, 0.4462, 0.552], ["O", 0.381, 0.1053, 0.0998], ["O", 0.5757, 0.1129, 0.0063], ["O", 0.4, 0.4829, 0.0783], ["O", 0.6282, 0.7711, 0.1654], ["La", 0.155, 0.0486, 0.6239], ["P", 0.8049, 0.291, 0.4248], ["O", 0.2351, 0.753, 0.5541], ["O", 0.8409, 0.3351, 0.3109], ["O", 0.8067, 0.1763, 0.0416], ["O", 0.5229, 0.9438, 0.5038], ["O", 0.3606, 0.824, 0.0229], ["O", 0.207, 0.474, 0.6703], ["O", 0.5097, 0.712, 0.5846], ["O", 0.9518, 0.0084, 0.3713], ["O", 0.1296, 0.4859, 0.0636], ["P", 0.9899, 0.6226, 0.3365], ["O", 0.7342, 0.6461, 0.8887], ["P", 0.4892, 0.1902, 0.0453], ["P", 0.4872, 0.3375, 0.8544], ["O", 0.8063, 0.3374, 0.8863], ["O", 0.1418, 0.5088, 0.862], ["O", 0.9619, 0.5509, 0.2397], ["O", 0.7288, 0.6299, 0.2699], ["P", 0.4787, 0.749, 0.6985], ["P", 0.741, 0.8588, 0.129], ["O", 0.8565, 0.3556, 0.5161], ["O", 0.5547, 0.4194, 0.9367], ["O", 0.6168, 0.5283, 0.0917], ["O", 0.466, 0.8838, 0.7022], ["P", 0.4761, 0.9901, 0.609], ["O", 0.5875, 0.7532, 0.7803], ["O", 0.9941, 0.6152, 0.9717], ["O", 0.7433, 0.9898, 0.61], ["O", 0.9842, 0.2364, 0.9605], ["O", 0.9881, 0.4611, 0.7264], ["O", 0.3544, 0.1741, 0.3193], ["O", 0.3782, 0.6751, 0.7523], ["O", 0.0923, 0.566, 0.3959], ["O", 0.2277, 0.2482, 0.1317], ["P", 0.6214, 0.6333, 0.8359], ["O", 0.1497, 0.8104, 0.1123], ["O", 0.1889, 0.8812, 0.9202], ["P", 0.2284, 0.5622, 0.3547], ["P", 0.1108, 0.5684, 0.9732], ["P", 0.5161, 0.5125, 0.02], ["O", 0.2624, 0.6752, 0.2934], ["O", 0.8827, 0.3841, 0.0709], ["O", 0.5613, 0.0847, 0.6547], ["O", 0.8903, 0.5986, 0.4319], ["O", 0.7775, 0.9328, 0.2248], ["O", 0.4985, 0.6259, 0.2853], ["La", 0.0021, 0.9166, 0.1954], ["P", 0.1224, 0.7473, 0.623], ["P", 0.2343, 0.0131, 0.9031], ["O", 0.944, 0.009, 0.0081], ["O", 0.8341, 0.1583, 0.4305], ["O", 0.6651, 0.2665, 0.4513], ["O", 0.0964, 0.8588, 0.6719], ["O", 0.8261, 0.6018, 0.6309], ["O", 0.5215, 0.2776, 0.1262], ["O", 0.2019, 0.0362, 0.4307], ["O", 0.7007, 0.9197, 0.0316], ["O", 0.5174, 0.6197, 0.9343], ["O", 0.0194, 0.7053, 0.5505], ["P", 0.6195, 0.6894, 0.2778], ["La", 0.4187, 0.3815, 0.2609], ["La", 0.3976, 0.7725, 0.4066], ["P", 0.1079, 0.5163, 0.7377], ["O", 0.5997, 0.5459, 0.7508], ["O", 0.6783, 0.0186, 0.8046], ["O", 0.3642, 0.0263, 0.8879], ["O", 0.2112, 0.6744, 0.9661], ["O", 0.1134, 0.6543, 0.7202], ["O", 0.6147, 0.7794, 0.3677], ["P", 0.2319, 0.7966, 0.0156], ["La", 0.8183, 0.5841, 0.0891], ["O", 0.1905, 0.0655, 0.0216], ["O", 0.4519, 0.3311, 0.4903], ["La", 0.7725, 0.3989, 0.694], ["O", 0.9842, 0.1465, 0.1537], ["P", 0.2932, 0.0552, 0.337], ["P", 0.9341, 0.1271, 0.0435], ["O", 0.8317, 0.7833, 0.5083], ["O", 0.046, 0.2185, 0.3599], ["O", 0.7596, 0.1915, 0.6806], ["O", 0.3575, 0.0307, 0.6103]]}, "run_times": ["r²SCAN and HSE06 on the channel's crystal in our DFT code (8 atoms): 8 s on 16 vCPUs (Intel Xeon).", "melt, quench and vibrations of the glass with PET-MAD, 6 runs (109 atoms): 2,513 to 5,210 s each on 4 vCPUs (AMD EPYC).", "r²SCAN relaxation of the glass in our DFT code, 6 runs (109 atoms): 321 to 1,168 s each on 16 vCPUs (AMD EPYC, Intel Xeon).", "levels of the glass in our DFT code, once with HSE06 and twice with dielectric-dependent PBE0, 6 runs (109 atoms): 305 to 1,242 s each on 16 vCPUs (AMD EPYC, Intel Xeon).", "melt and quench of the insulator on the channel with PET-MAD, 10 runs (276 atoms): 651 to 3,178 s each on 16 vCPUs (AMD EPYC, Intel Xeon).", "r²SCAN relaxation of the stack in our DFT code, 10 runs (372 atoms): 273 to 530 s each on 16 vCPUs (AMD EPYC, Intel Xeon)."]}